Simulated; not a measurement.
{"formula": "Sr6MgAu2", "space_group": "Immm", "property": "orbital make-up of the electronic states", "method": {"name": "r²SCAN, with Löwdin's projections of the states", "program": "our DFT code", "known_error": "In our tests on 61 crystals, our DFT code and VASP agreed within 0.05 eV on a centre and 1 point on a share nine times in ten, but another choice of orbitals often changes a share by 10 to 60% of itself, and typically moves a centre by 0.1 eV, or by 0.3 for an early metal's d and 0.7 for a metal's p."}, "notes": ["Our DFT code projects the states on free atoms' orbitals, made orthogonal by Löwdin's method, and our own script averages over energy, so counts and shares are approximate.", "The values leave out spin–orbit coupling.", "The remaining notes are on the crystal's structure and ground state.", "r²SCAN can give a metal moments that are too large, or that the real one lacks, and can choose the wrong order."], "caution": "Some of these results are doubtful; see the notes after them.", "values": {"filled_shells": null, "shares_at_the_fermi_level_percent": null}, "structure": {"cell": {"a": 10.533, "b": 10.908, "c": 12.053}, "sites": [["Sr", "8l", 0, 0.1938, 0.2428], ["Sr", "8m", 0.3182, 0, 0.3407], ["Sr", "8n", 0.2936, 0.1765, 0], ["Mg", "2a", 0, 0, 0], ["Mg", "2c", 0.5, 0.5, 0], ["Au", "4g", 0, 0.3019, 0], ["Au", "4j", 0.5, 0, 0.1315]], "relaxed_in": "r²SCAN", "starting_structure": "a calculated one from the Alexandria database"}, "ground_state": {"method": "r²SCAN", "program": "our DFT code", "energy_above_hull_meV_per_atom": 25, "magnetic_order": "antiferromagnetic"}, "notes_on_the_results": {"notes": ["A run for this analysis departs from the ground state's: a moment differs by 0.15 μB. So one of the two isn't converged, or they are in different states. For that reason its figures, which follow, don't count as the crystal's values. Filled states per atom, of the shells that this analysis covers, with their centre, and in brackets their mean energies around the 10% and the 90% mark: Au 5d, 9.9 electrons at −4.70 eV (−4.96 to −4.46). Energies are from the Fermi level, and states are counted down to −12 eV. A shell may have gaps between its marks, and a little weight in a distant band can pull either one far out.", "A run for this analysis departs from the ground state's: a moment differs by 0.15 μB. So one of the two isn't converged, or they are in different states. For that reason its figures, which follow, don't count as the crystal's values. States at the Fermi level, per eV and per atom of each element: Sr 4d 0.805 and Au 5d 0.032. So the states there are 70% Sr 4d, 1% Au 5d and 30% in other orbitals. The d shell of Sr is wide enough to take in part of its neighbours' states, so its share can be too high. All the states, of both spins, per eV and atom: 0.772 at the Fermi level. Below it they average 0.753 over 0.3 eV and 0.534 over 1.5 eV, and above it 1.133 and 0.990. Within 1.5 eV of the Fermi level, and averaged over about 0.1 eV, that density is highest (1.33) at +0.60 eV, and stays above half of that from −0.23 to +0.93 eV. It is lowest (0.25) at −1.35 eV.", "The remaining notes are on the crystal's structure and ground state.", "In its magnetic order, a distortion strains the crystal by up to 0.2% and shifts atoms by up to 0.01 Å, which is averaged out in the structure that is given."]}, "run_times": {"this_property": ["Our DFT code, r²SCAN single point with density of states, 8 runs (72 atoms, 192-point k-mesh for the density of states, spin-polarised): from 42 min to 3.3 h (both of those: 48 k-points) on 32 vCPUs, summing to 13 h.", "Of these, the runs added for the analysis of the shells (methods run: r²SCAN) used 276 vCPU-hours.", "Of these, the runs added for the analysis of the Fermi level (methods run: r²SCAN) used 152 vCPU-hours.", "A calculation may also rest on runs that weren't added for it."]}}